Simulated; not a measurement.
{"formula": "MnAuAl", "space_group": "P6_3/mmc", "property": "orbital make-up of the electronic states", "method": {"name": "r²SCAN, with Löwdin's projections of the states", "program": "our DFT code", "known_error": "In our tests on 61 crystals, our DFT code and VASP agreed within 0.05 eV on a centre and 1 point on a share nine times in ten, but another choice of orbitals often changes a share by 10 to 60% of itself, and typically moves a centre by 0.1 eV, or by 0.3 for an early metal's d and 0.7 for a metal's p."}, "notes": ["Our DFT code projects the states on free atoms' orbitals, made orthogonal by Löwdin's method, and our own script averages over energy, so counts and shares are approximate.", "A shell's centre is the mean energy of the middle 80% of its filled states, over all its element's atoms, and its marks are the means around their 10% and 90% points. Its count includes its share of the bonds, so a formally empty shell has one too.", "Energies are from the Fermi level, and states are counted down to −12 eV, or −17 for Al 3p. A shell may have gaps between its marks, so its centre is a mean and needn't be a level. Weight in a distant band can pull a mark far out, and the centre too.", "Densities of states are of both spins, and are converged to about 5%, except beside narrow peaks and in dips. Those at the Fermi level are averaged over about 0.1 eV, so beside a steep edge they take in its tail.", "The rest of the states lies in shells that aren't named, such as most elements' outer s, or in no orbital, as between the atoms. Most metals' empty p shells aren't projected on, so their neighbours' counts and shares take in part of that weight.", "These states are calculated without spin–orbit coupling, which would split Au 5d.", "The remaining notes are on the crystal's structure and ground state.", "r²SCAN can give a metal moments that are too large, or that the real one lacks, and can choose the wrong order.", "r²SCAN's large moments on Mn made several metals' volumes over 5% too large in our tests."], "caution": "The crystal's structure or ground state is in some doubt; see the notes after the results.", "structure": {"cell": {"a": 4.4, "c": 5.673}, "sites": [["Mn", "2a", 0, 0, 0], ["Au", "2c", "1/3", "2/3", 0.25], ["Al", "2d", "1/3", "2/3", 0.75]], "relaxed_in": "r²SCAN", "starting_structure": "a calculated one from the Alexandria database"}, "values": {"filled_shells": {"Mn 3d": {"electrons_per_atom": 5.6, "centre_eV": -3.34, "lower_mark_eV": -5.3, "upper_mark_eV": -1.5}, "Au 5d": {"electrons_per_atom": 9.6, "centre_eV": -6.02, "lower_mark_eV": -7.1, "upper_mark_eV": -4.3}, "Al 3p": {"electrons_per_atom": 2.7, "centre_eV": -4.02, "lower_mark_eV": -7.9, "upper_mark_eV": -0.8}}, "states_at_the_fermi_level_per_eV_per_atom": 0.27, "mean_states_per_eV_per_atom_in_ranges_from_the_fermi_level": {"−1.5 to 0 eV": 0.36, "−0.3 to 0 eV": 0.28, "0 to 0.3 eV": 0.34, "0 to 1.5 eV": 0.55}, "shares_at_the_fermi_level_percent": {"Mn 3d": 44, "Al 3p": 27, "Au 5d": 8, "the rest": 22}, "states_at_the_fermi_level_per_eV_per_atom_of_its_element": {"Mn 3d": 0.35, "Au 5d": 0.06, "Al 3p": 0.22}}, "ground_state": {"method": "r²SCAN", "program": "our DFT code", "energy_above_hull_meV_per_atom": 9, "magnetic_order": "antiferromagnetic"}, "notes_on_the_results": {"notes": ["Within 1.5 eV of the Fermi level the density of states, per eV and atom and averaged over about 0.1 eV, is highest (0.77) at the upper end of that range. Within 1.5 eV of the Fermi level it is lowest (0.27) at +0.05 eV.", "The remaining notes are on the crystal's structure and ground state.", "In its magnetic order, a distortion strains the crystal by up to 0.2% and shifts atoms by up to 0.01 Å, which is averaged out in the structure that is given."]}, "run_times": {"this_property": ["Our DFT code, r²SCAN single point with density of states (12 atoms, 240 k-points, 1,620-point k-mesh for the density of states, spin-polarised): 36 s on 16 vCPUs (AMD EPYC)."]}}